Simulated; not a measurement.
{"formula": "Nd3InS6", "space_group": "Pnnm", "property": "elastic stiffness", "method": {"name": "r²SCAN, from the stresses under small strains with the atoms relaxed, at 0 K", "program": "our DFT code", "known_error": "In our tests of r²SCAN on semiconductors and insulators without moments, the bulk modulus was typically 6% from the measured one (167 crystals), and the shear modulus 4%, mostly too high (57)."}, "notes": ["The remaining notes are on the crystal's structure and ground state.", "Nd is calculated as trivalent, with its 4f electrons held in the core, so their moment and levels are left out. Its PAW file is pslibrary's, regenerated with an added f projector that was set by agreement with VASP.", "The gap in r²SCAN is typically 20 to 30% too narrow, by our tests."], "caution": "Some of these results are doubtful; see the notes after them.", "values": {"bulk_modulus_GPa": null, "shear_modulus_GPa": null, "young_modulus_GPa": null, "poisson_ratio": null, "elastically_stable": null, "elastic_constants_GPa": null, "density_g_per_cm3": 5.32}, "structure": {"cell": {"a": 13.865, "b": 16.782, "c": 3.971}, "sites": [["Nd", "4g", 0.2476, 0.1055, 0], ["Nd", "4g", 0.3116, 0.8539, 0], ["Nd", "4g", 0.4591, 0.2777, 0], ["In", "2a", 0, 0, 0], ["In", "2c", 0, 0.5, 0], ["S", "4g", 0.1107, 0.2522, 0], ["S", "4g", 0.1125, 0.8869, 0], ["S", "4g", 0.182, 0.7138, 0], ["S", "4g", 0.1878, 0.4806, 0], ["S", "4g", 0.4065, 0.5823, 0], ["S", "4g", 0.4791, 0.1025, 0]], "relaxed_in": "r²SCAN", "starting_structure": "a calculated one from the Materials Project"}, "ground_state": {"method": "r²SCAN", "program": "our DFT code", "energy_above_hull_meV_per_atom": 0, "magnetic_order_without_4f_moments": "none"}, "notes_on_the_results": {"notes": ["A strain of about 1% moves atoms by up to 0.52 Å, too far for the stresses to be taken as linear in it, so there are no reliable elastic constants. The crystal is very soft along that motion, or unstable. Atoms of the site In1, counting that element's sites in the structure's order, move furthest, one of them roughly along c, under the strain ε₃ = +1%, ε₆ = −1.5% (x along a and y in the plane of a and b).", "A linear fit to the stresses all the same gives, in GPa, C₁₁ = 123, C₁₂ = 61.5, C₁₃ = 50.0, C₂₂ = 131, C₂₃ = 43.2, C₃₃ = 124, C₄₄ = 41.5, C₅₅ = 39.2, C₆₆ = 28.4 (atoms relaxed under strains of about 1%, x along a and y in the plane of a and b). Hill's mean of those gives a bulk modulus of 76.3 GPa and a shear modulus of 36.3 GPa. These numbers may be far off, and don't count as results.", "The remaining notes are on the crystal's structure and ground state.", "The crystal's relaxation moved far from the starting structure.", "The crystal's relaxation began in space group P2_12_12 with 40 atoms in the primitive cell, and ended within 0.03 Å of the higher symmetry of space group Pnnm."]}, "run_times": {"this_property": ["Our DFT code, r²SCAN relaxation in a fixed cell for the elastic constants, 6 runs (40 atoms, 24 k-points): from 40 s (4 steps) to 4.8 min (11 steps) on 16 vCPUs, summing to 11 min."]}}